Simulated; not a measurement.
{"formula": "Ni8RhIr2", "space_group": "C2/m", "property": "Bader charges", "method": {"name": "r²SCAN, with Bader's analysis of the density", "program": "our DFT code", "known_error": "In our tests on over 100 crystals, our DFT code's and VASP's mean charges of an element differed by 0.01 e in the median, and by about 0.3 e at most, in perchlorates, where our DFT code's match a calculation with all the electrons."}, "notes": ["Sites are numbered by element in the order of the structure's list, and are given only where an element's atoms differ by 0.05 e or more.", "A Bader charge is not an oxidation state: in a salt it's usually smaller, and in an alloy it also counts how the atoms share the space.", "Our own script averages the atoms' charges, and gives any maximum of the density on a bond between two like atoms of a non-metal or metalloid to those atoms.", "Electrons between the atoms, as in an electride, count as an atom's unless the density has a maximum there.", "The values leave out spin–orbit coupling.", "The remaining notes are on the crystal's structure and ground state.", "The magnetic orders were compared without spin–orbit coupling, which is strong on Rh, and can change which is lowest.", "r²SCAN can give a metal moments that are too large, or that the real one lacks, and can choose the wrong order."], "structure": {"cell": {"a": 12.987, "b": 3.6, "c": 5.699, "beta": 105.22}, "sites": [["Ni", "4i", 0.0878, 0, 0.4536], ["Ni", "4i", 0.1817, 0, 0.9141], ["Ni", "4i", 0.3652, 0, 0.8187], ["Ni", "4i", 0.4543, 0, 0.2759], ["Rh", "2a", 0, 0, 0], ["Ir", "4i", 0.2752, 0, 0.3602]], "relaxed_in": "r²SCAN", "starting_structure": "a calculated one from the Alexandria database"}, "values": {"mean_charges_e": {"Ni": 0.14, "Rh": -0.31, "Ir": -0.41}, "charges_of_unlike_sites_e": {"Ni1": 0.14, "Ni2": 0.15, "Ni3": 0.17, "Ni4": 0.1}, "mean_basin_volumes_Å3": {"Ni": 10.3, "Rh": 14.6, "Ir": 15.6}}, "ground_state": {"method": "r²SCAN", "program": "our DFT code", "energy_above_hull_meV_per_atom": 22, "magnetic_order": "ferromagnetic"}, "run_times": {"this_property": ["Our DFT code, r²SCAN single point with Bader charges (11 atoms, 800 k-points, spin-polarised): 3.1 min on 16 vCPUs (Intel Xeon)."]}}